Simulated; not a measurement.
{"formula": "NaZr2(AsO4)3", "space_group": "R-3c", "property": "lattice thermal conductivity", "of": {"temperature_K": 300}, "method": {"name": "the phonons' Boltzmann equation with three-phonon, four-phonon and isotope scattering, and wave-like tunnelling between branches, on forces from r²SCAN", "program": "The DFT code, and phono3py 4.13, with our own scripts for the force constants, the four-phonon rates and the isotopes' scattering", "known_error": "In our test of r²SCAN near 300 K on 44 crystals that are bonded in three dimensions, it lay typically 13% above single crystals' measured values and 50% above polycrystals', and one in ten was off by a factor of 2. Our first tests had four-phonon rates from the quartic constants alone. With this record's method, on r²SCAN's or r²SCAN+rVV10's forces from the DFT code, 68 crystals' conductivities near 300 K lay a median of 12% above their measured values, and missed them by a factor of 1.3 on average. Most of those have no molecular ion."}, "notes": ["The conductivity is a mean over directions, for the perfect lattice as it is at 0 K, whether or not that survives to this temperature.", "The force constants were fitted to the forces in 40 randomly displaced supercells, with Born charges found by perturbation theory with r²SCAN.", "The strongest bonds set the cubic forces' share, which says little of a loosely held atom.", "The carriers' medians are weighted by the heat that each mode carries, and that of the free path needn't be the product of the other two. These medians follow whichever modes still carry the heat, so more scattering can raise them.", "Branches are counted from the lowest at each wavevector.", "The phonons' mesh has 225 wavevectors, and a listed mode's share of the heat is that of all its equivalent wavevectors together. The modes nearest Γ also stand for the longer waves that the mesh misses, so their shares, and those of the lowest frequencies, depend on the mesh. The four-phonon rates are sampled at random, so the lifetime and share of a mode that is scattered mostly that way can be far off.", "Tunnelling between branches is in the conductivity, and is left out of the shares of the heat and of the medians.", "An element's sites are numbered in the order in which the structure lists them.", "Wavevectors q are in the reciprocal axes of the conventional cell.", "The remaining notes are on the crystal's structure and ground state.", "The gap in r²SCAN is typically 20 to 30% too narrow, by our tests."], "values": {"conductivity_W_per_m_K": 1.7, "conductivity_by_axis_W_per_m_K": {"a": 1.8, "b": 1.8, "c": 1.5}, "isotopically_pure_conductivity_W_per_m_K": 1.7, "conductivity_in_100_nm_grains_W_per_m_K": 1.5, "conductivity_by_axis_within_one_100_nm_grain_W_per_m_K": {"a": 1.6, "b": 1.6, "c": 1.4}, "frequency_below_which_heat_is_carried_in_100_nm_grains_cm-1": {"50%": 78, "90%": 257}, "percent_of_heat_by_the_lowest_three_branches_in_100_nm_grains": 43, "lattice_thermal_diffusivity_mm2_per_s": 0.87, "isochoric_heat_capacity_MJ_per_m3_K": 1.95, "heat_carriers": {"median_free_path_nm": 5.7, "median_speed_km_per_s": 2.5, "median_lifetime_ps": 2.7, "percent_of_heat_capacity_that_carries_half_the_heat": 1.3}, "frequency_below_which_heat_is_carried_cm-1": {"50%": 55, "90%": 218}, "percent_of_heat_by_frequency_cm-1": {"0 to 50": 42, "50 to 100": 28, "100 to 150": 10, "150 to 200": 8, "200 to 250": 3, "250 to 300": 2, "300 to 350": 1, "350 to 400": 2, "over 400": 3}, "percent_of_heat_by_branch": {"1": 17, "2": 25, "3": 10, "4": 2, "5": 1, "6": 1, "7 to 108": 45}, "modes_that_carry_the_most_heat": [{"branch": 2, "at": "q = (1/5, 0, 0)", "equivalent_wavevectors": 6, "frequency_cm-1": 28, "speed_km_per_s": 3.4, "lifetime_ps": 24, "percent_of_heat": 9.9}, {"branch": 2, "at": "q = (1/5, 0, 1/3)", "equivalent_wavevectors": 6, "frequency_cm-1": 34, "speed_km_per_s": 3.3, "lifetime_ps": 14, "percent_of_heat": 4.4}, {"branch": 3, "at": "q = (1/5, 0, 0)", "equivalent_wavevectors": 6, "frequency_cm-1": 52, "speed_km_per_s": 5.3, "lifetime_ps": 4.0, "percent_of_heat": 4.1}, {"branch": 1, "at": "q = (0, 1/5, 1/3)", "equivalent_wavevectors": 6, "frequency_cm-1": 30, "speed_km_per_s": 2.9, "lifetime_ps": 16, "percent_of_heat": 3.8}, {"branch": 2, "at": "q = (0, 1/5, 1/3)", "equivalent_wavevectors": 6, "frequency_cm-1": 30, "speed_km_per_s": 2.9, "lifetime_ps": 12, "percent_of_heat": 3.0}, {"branch": 1, "at": "q = (1/5, 0, 0)", "equivalent_wavevectors": 6, "frequency_cm-1": 28, "speed_km_per_s": 2.9, "lifetime_ps": 8.3, "percent_of_heat": 2.6}, {"branch": 1, "at": "q = (1/5, 0, 1/3)", "equivalent_wavevectors": 6, "frequency_cm-1": 32, "speed_km_per_s": 3.0, "lifetime_ps": 9.2, "percent_of_heat": 2.5}, {"branch": 1, "at": "q = (1/5, 0, 2/3)", "equivalent_wavevectors": 6, "frequency_cm-1": 39, "speed_km_per_s": 2.9, "lifetime_ps": 10, "percent_of_heat": 1.9}], "heat_capacity_weighted_anharmonic_linewidth_percent_of_frequency": 3.9, "cubic_forces_at_classical_thermal_displacements_percent_of_harmonic": 15, "four_phonon_percent_of_heat_carrying_phonons_scattering": 19, "tunnelling_percent_of_conductivity": 34}, "structure": {"cell": {"a": 9.212, "c": 23.024}, "sites": [["Na", "6b", 0, 0, 0], ["Zr", "12c", 0, 0, 0.1426], ["As", "18e", 0.2913, 0, 0.25], ["O", "36f", 0.0092, 0.1915, 0.1904], ["O", "36f", 0.0225, 0.1843, 0.917]], "relaxed_in": "r²SCAN", "starting_structure": "a measured one from the Crystallography Open Database"}, "ground_state": {"method": "r²SCAN", "program": "dft", "energy_above_hull_meV_per_atom": 0, "magnetic_order": "none"}, "notes_on_the_results": {"notes": ["The isotopes' scattering is by Tamura's formula, with each atom's density of modes from our own sum over 9,259 wavevectors, in place of phono3py's widths.", "The four-phonon rates are our own sum of the golden rule. Beside the quartic constants, their amplitude has the cubic ones in second order, which cancel much of the quartic term where stiff bonds swing.", "Resonances, which the three-phonon rates already count, are subtracted from the four-phonon ones, and a rate that then falls below zero is set to zero.", "The mean conductivity may not be converged, since in the relaxation-time approximation it changes by 15% between a coarser mesh of phonons and this one.", "The conductivity along c may not be converged, since the mesh of phonons has no more wavevectors along c than the coarser one that checks it.", "The values along a and b are rough, since in the relaxation-time approximation they change by 23% between a coarser mesh of phonons and this one.", "The conductivity would be 18% higher without four-phonon scattering, and unchanged in the relaxation-time approximation.", "Our own correction for the longest sound waves, which phono3py's mesh samples poorly, gives 9% of the conductivity.", "The grains' walls are taken to scatter every phonon. The conductivity in grains includes 0.58 W/(m K) of tunnelling, which was calculated again with the walls' scattering added to the modes' widths. The values by axis within one grain include tunnelling.", "Tunnelling isn't calculated again for the mean values without four-phonon scattering and with one isotope of each element, but is held at 0.58 W/(m K).", "By the fitted force constants, the lowest optical mode at Γ is 62 cm⁻¹, with 80% of its kinetic energy on O (72% on O1) and 14% on As; and the lowest mode of the waves that double the cell, at q = (1/2, 0, 1/2), is 45 cm⁻¹, with 46% of its kinetic energy on O (25% on O1 and 21% on O2), 36% on As and 15% on Zr. A mode can be low because its atoms are heavy, so these shares needn't show which atom is held most loosely.", "A separate calculation of its harmonic spectrum, by frozen waves, found no imaginary mode at its own wavevectors."]}, "run_times": {"this_property": ["Drawing of randomly displaced supercells: 3 s on 4 vCPUs (AMD EPYC).", "r²SCAN single point, 44 runs: from 11 s (108 atoms, 2 k-points) to 58 s (144 atoms, 2×2×2 k-mesh) on 16 vCPUs (AMD EPYC), summing to 16 min.", "r²SCAN DFPT permittivity and Born charges with their ground state (36 atoms, 16 k-points, further k-points of its own for the field's response): 23 s on 16 vCPUs (AMD EPYC).", "phono3py and our own script, phonon Boltzmann transport with three-phonon scattering and randomly sampled four-phonon processes, after a fit of force constants to given forces (36 atoms, 225 three-phonon q-points): 15 min on 16 vCPUs (AMD EPYC).", "Together these used 8.4 vCPU-hours."]}}